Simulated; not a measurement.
{"formula": "CrB", "space_group": "Cmcm", "property": "relaxed structure and ground state", "method": {"name": "SCAN", "program": "VASP 6.6.1", "in_general": "The crystal is relaxed with density functional theory in VASP, a plane-wave PAW code, using SCAN, a meta-GGA functional, with spin. DFT starts from a learned potential's guess (PET-MAD or PET-OMat) where that lies near the starting structure, and from the starting structure too where the guess goes far. A few collinear magnetic orders are tried wherever a moment survives, and the relaxation keeps the starting symmetry unless such an order lowers it. All this is at 0 K, for perfectly ordered crystals, without zero-point energy, spin–orbit coupling, a Hubbard U or long-range dispersion forces. VASP gives the energies, forces and stresses, and our own optimiser moves the atoms and the cell, with the stress corrected for the finite cutoff."}, "structure": {"cell": {"a": 2.902, "b": 7.807, "c": 2.907}, "sites": [["Cr", "4c", 0, 0.1461, 0.25], ["B", "4c", 0, 0.4357, 0.25]], "relaxed_in": "SCAN", "starting_structure": "a measured one from the Crystallography Open Database", "before_relaxation": {"space_group": "Cmcm", "cell": {"a": 2.969, "b": 7.858, "c": 2.932}, "sites": [["Cr", "4c", 0, 0.1445, 0.25], ["B", "4c", 0, 0.435, 0.25]]}}, "values": {"volume_Å3_per_atom": 8.23, "density_g_per_cm3": 6.34, "formation_energy_eV_per_atom": -0.377, "band_gap_eV": 0.0, "magnetic_order": "antiferromagnetic", "net_spin_moment_μB_per_formula_unit": 0.0, "largest_atomic_spin_moment_μB": 0.63}, "measured": ["Measured at an unlisted temperature: a = 2.969 Å, b = 7.858 Å and c = 2.932 Å (Wyckoff, Crystal Structures, volume 1, 1963; COD 9008948). The relaxed volume is 3.7% smaller. In the measured cell, the relaxed fractional coordinates put every atom within 0.02 Å of its measured place."], "notes_on_the_results": {"notes": ["Relaxed CrB: space group Cmcm, 4 atoms in the primitive cell, 8.23 Å³ per atom, 6.34 g/cm³", "Neighbours: Cr has 7 B (4 at 2.15, 2 at 2.19 and 1 at 2.26 Å) and 10 Cr at 2.62 to 2.91 Å. B has 2 B at 1.77 Å (111° apart) and 7 Cr (4 at 2.15, 2 at 2.19 and 1 at 2.26 Å).", "Formation energy: −0.377 eV per atom, from antiferromagnetic bcc Cr (space group Im-3m) and α-rhombohedral B (space group R-3m).", "Magnetism: antiferromagnetic, with no net moment. Spins are opposed in half of the Cr–Cr pairs at 2.62 Å and in half at 2.70 Å. The spins form (001) layers 1.5 Å apart, two up and two down. The moments within atomic spheres, whose radii are about 0.4 of each atom's shortest bond and so grow with it, are Cr ±0.63 μB. DFT often gives a metal weak moments that the real one lacks, so these may not be real.", "This is the lowest state found from 16 collinear starts. On the structure relaxed from parallel spins, rougher runs with fewer k-points give the states these energies in meV per Cr, by the share of Cr–Cr pairs that are opposed: this order (half at 2.61 Å, half at 2.90 Å and none at 4.15 Å), −10.0; half at 2.61 Å, all at 2.90 Å and half at 4.15 Å, −6.6; half at 2.61 Å, half at 2.90 Å and all at 4.15 Å (0.4 μB on Cr), −1.1; no moments, 0. With each relaxed and with the full k-points, this state lies 11.7 meV per Cr below the state without moments.", "Band gap (SCAN): none, so it is a metal. The density of states at the Fermi level, averaged over about 0.1 eV, is 0.50 per eV per atom."]}, "run_times": {"this_calculation": ["VASP, SCAN single point, 18 runs (light settings): from 39 s (4 atoms, 672 k-points) to 28 min (8 atoms, 336 k-points, spin-polarised) on 4 vCPUs (AMD EPYC), summing to 2.0 h.", "VASP, SCAN single point, 4 runs (8 atoms, spin-polarised): from 4.7 min (378 k-points, light settings) to 27 min (700 k-points) on 16 vCPUs, summing to 59 min.", "The learned potential PET-OMat, finite-difference Hessian to precondition DFT's relaxation, 11 runs: from 7 s to 12 s (both of those: 8 atoms) on 4 vCPUs, summing to 1.7 min.", "VASP, SCAN relaxation (4 atoms, 576 k-points, 4 steps): 5.0 min on 4 vCPUs (AMD EPYC).", "VASP, SCAN relaxation, 8 runs: from 3.9 min (4 atoms, 3,456 k-points, 3 steps) to 60 min (8 atoms, 288 k-points, spin-polarised, 7 steps) on 16 vCPUs, summing to 2.1 h.", "VASP, SCAN relaxation, 2 runs (8 atoms, spin-polarised, 3 steps): 21 min (700 k-points) and 25 min (1,728 k-points) on 32 vCPUs.", "VASP, SCAN single point with band energies (8 atoms, 1,728 k-points, bands at 451 k-points, spin-polarised): 14 min on 32 vCPUs (AMD EPYC).", "Together these used 90 vCPU-hours."]}}